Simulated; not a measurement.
{"material": "amorphous Ca₀.₈Ta₀.₂O₁.₃ on GaN", "family": "amorphous insulators on GaN and silicon carbide", "design": {"channel": "GaN", "host": "Ca", "guest": "Ta", "share": 0.2, "nitrogen": 0}, "what": "one cell of amorphous Ca₀.₈Ta₀.₂O₁.₃", "formula": "Ca40Ta10O65", "method": "Quenched from the melt with the learned potential PET-MAD, which also gave the vibrations, and relaxed with its cell in r²SCAN (our DFT code). The gap with vibrations is from one snapshot, so its difference from the gap at rest is noisy. A gap is at Γ. It passes over one filled level for every 20 anions, and up to as many empty ones that are spread over fewer than ten atoms. Our DFT code is version 0.2.0, and VASP is version 6.6.1, in our patched build r10. PET-MAD gives forces in two ways, as the gradient of its energy and by a quicker direct prediction, which needn't agree with it. This cell was quenched with the gradient, and the glasses in the method's own check against measurements with the direct forces. The optical permittivity is from r²SCAN in VASP.", "check_against_measurements": {"summary": "Barriers for holes were compared with 18 photoemission values from three groups, mostly of simple oxides on GaN. A change of insulator within one group's values was 0.63 eV off, against 1.03 eV for predicting no change, but among the metal oxides alone it was hardly better than predicting no change. Barriers for electrons failed the same check (1.6 eV off, no better than no change), and oxynitrides, the interface's own dipole and the other properties are unchecked.", "properties": {"barrier for holes": {"bar": "missed, with an error in a change of 0.63 eV, where 0.5 was allowed and predicting no change gives 1.03", "least_change_taken_as_resolved": "0.65 eV"}}, "failed": {"barrier for electrons": "an error in a change of 1.63 eV, against a bar of 0.50 and 1.60 for predicting no change"}}, "known_limit": "Against 12 measured cases on GaN and SiC, ten of this method's conduction edges were within about 0.8 eV, as often high as low. MgO's was about 3 eV too low, and that of an oxide of Al and Ti 1.5 eV too high. So a change in the barrier for electrons between insulators was no better than predicting none.", "caveats": ["By our own rule, a cell is partly crystallised if its cations' strongest Bragg peak is over half a perfect crystal's. Glassy ones have 0.15 to 0.4 of it, and some lie between.", "The hybrid's gaps of these glasses can miss those of real films by about 2 eV either way. Silica's is 9.9 eV against a measured 8.9 (Afanas'ev and Stesmans, 2000), and MgO's barriers on GaN are 2.3 eV for holes and 0.1 for electrons, against a measured 1.2 and 2.8 (Supardan and colleagues, 2019)."], "quench_ps": 13.8, "partly_crystallised": false, "density_g_cm3": 4.207, "optical_permittivity_zz": 3.35, "gap_ev": {"r2scan": 3.755, "hse06": 4.756, "dielectric_dependent_pbe0": 5.914, "dielectric_dependent_pbe0_with_vibrations": 5.794}, "cations": {"Ca": {"anions_around": 5.5, "median_bond_angstrom": 2.339}, "Ta": {"anions_around": 5.4, "median_bond_angstrom": 1.972}}, "largest_force_left_ev_angstrom": 0.013, "structure_from_learned_potential": {"lattice_angstrom": [[12.074, 0.0, 0.0], [0.0, 12.074, 0.0], [0.0, 0.0, 12.074]], "sites_fractional": [["O", 0.9824, 0.441, 0.0388], ["Ca", 0.8276, 0.3382, 0.1036], ["Ca", 0.6016, 0.6088, 0.7972], ["O", 0.0822, 0.9372, 0.6245], ["Ta", 0.9994, 0.8307, 0.0175], ["O", 0.8395, 0.2567, 0.9326], ["Ta", 0.2789, 0.2795, 0.5634], ["Ca", 0.6026, 0.4364, 0.9838], ["O", 0.5752, 0.7827, 0.4675], ["O", 0.3014, 0.312, 0.4146], ["O", 0.0686, 0.0594, 0.8279], ["O", 0.3402, 0.0098, 0.3444], ["O", 0.3645, 0.6201, 0.348], ["O", 0.9294, 0.9642, 0.0521], ["O", 0.9036, 0.7079, 0.9955], ["Ca", 0.992, 0.7675, 0.5465], ["Ta", 0.6617, 0.7941, 0.3312], ["O", 0.3852, 0.965, 0.0371], ["O", 0.8655, 0.8873, 0.6439], ["Ca", 0.2665, 0.7137, 0.5048], ["Ca", 0.8859, 0.6843, 0.8082], ["Ca", 0.7952, 0.0232, 0.5269], ["Ca", 0.9402, 0.8663, 0.2952], ["Ta", 0.7836, 0.4866, 0.5946], ["Ca", 0.977, 0.4348, 0.366], ["O", 0.2719, 0.3765, 0.8834], ["Ca", 0.348, 0.7939, 0.9752], ["Ca", 0.6624, 0.1242, 0.3327], ["Ca", 0.5205, 0.5992, 0.4945], ["Ta", 0.2934, 0.281, 0.0085], ["O", 0.3437, 0.2483, 0.1824], ["O", 0.4619, 0.3077, 0.0189], ["O", 0.0101, 0.5458, 0.8133], ["O", 0.1051, 0.7912, 0.3975], ["O", 0.7348, 0.5498, 0.9228], ["Ca", 0.1339, 0.5022, 0.9371], ["O", 0.1037, 0.5255, 0.2628], ["O", 0.2886, 0.9001, 0.8072], ["O", 0.4806, 0.483, 0.8455], ["Ca", 0.5607, 0.2888, 0.5397], ["O", 0.9827, 0.8481, 0.8374], ["Ca", 0.5349, 0.0769, 0.6846], ["O", 0.5046, 0.773, 0.8647], ["O", 0.3234, 0.8941, 0.5586], ["Ca", 0.4354, 0.3047, 0.7893], ["O", 0.3969, 0.647, 0.6188], ["O", 0.3442, 0.1658, 0.9048], ["O", 0.6613, 0.5926, 0.6241], ["Ca", 0.4488, 0.9636, 0.205], ["Ca", 0.0837, 0.3436, 0.1539], ["Ca", 0.2449, 0.0283, 0.6794], ["Ca", 0.9806, 0.1436, 0.9812], ["O", 0.6135, 0.6282, 0.3159], ["O", 0.1509, 0.8399, 0.9862], ["O", 0.0276, 0.7685, 0.1618], ["Ca", 0.6714, 0.4506, 0.3005], ["O", 0.8463, 0.4652, 0.2451], ["Ca", 0.049, 0.5169, 0.6424], ["Ca", 0.5002, 0.0985, 0.9824], ["O", 0.1796, 0.1492, 0.5283], ["O", 0.3365, 0.6654, 0.1309], ["Ta", 0.6219, 0.8749, 0.8463], ["Ta", 0.4688, 0.6339, 0.2161], ["O", 0.6621, 0.8746, 0.9993], ["O", 0.2648, 0.6322, 0.8795], ["Ca", 0.9471, 0.5875, 0.1479], ["Ca", 0.4768, 0.9498, 0.4648], ["O", 0.647, 0.3437, 0.1405], ["O", 0.1577, 0.3598, 0.6221], ["O", 0.0613, 0.2671, 0.331], ["O", 0.5548, 0.2786, 0.3397], ["O", 0.5777, 0.8941, 0.6847], ["Ca", 0.1806, 0.6963, 0.2477], ["O", 0.1339, 0.6768, 0.6263], ["Ca", 0.0076, 0.237, 0.5671], ["O", 0.4662, 0.4536, 0.2241], ["Ca", 0.329, 0.5238, 0.7304], ["O", 0.5155, 0.7837, 0.222], ["O", 0.5446, 0.5961, 0.0782], ["Ca", 0.2307, 0.0182, 0.9462], ["O", 0.8335, 0.0369, 0.2804], ["O", 0.6168, 0.9446, 0.3085], ["O", 0.8811, 0.1739, 0.44], ["Ta", 0.9563, 0.1417, 0.3042], ["O", 0.3952, 0.3816, 0.614], ["Ca", 0.7491, 0.9654, 0.1291], ["O", 0.7834, 0.3987, 0.7183], ["O", 0.7937, 0.8233, 0.425], ["Ca", 0.3747, 0.5305, 0.9937], ["O", 0.3692, 0.168, 0.6426], ["Ca", 0.7564, 0.208, 0.7786], ["O", 0.9229, 0.4175, 0.5389], ["O", 0.9374, 0.2042, 0.1597], ["O", 0.2431, 0.4191, 0.0877], ["O", 0.621, 0.0378, 0.8498], ["O", 0.7247, 0.7694, 0.8001], ["Ca", 0.7152, 0.7735, 0.6012], ["Ca", 0.1865, 0.9567, 0.4438], ["Ca", 0.4115, 0.8089, 0.6994], ["Ca", 0.2395, 0.1627, 0.3191], ["O", 0.6872, 0.4245, 0.4859], ["Ca", 0.1603, 0.7621, 0.7938], ["O", 0.6174, 0.0923, 0.5125], ["O", 0.768, 0.7888, 0.206], ["Ta", 0.9762, 0.9734, 0.7287], ["O", 0.5912, 0.2442, 0.7193], ["O", 0.0631, 0.0315, 0.316], ["Ta", 0.5039, 0.2858, 0.1909], ["Ca", 0.7069, 0.6976, 0.044], ["Ca", 0.2879, 0.447, 0.2821], ["O", 0.8764, 0.6233, 0.6113], ["O", 0.895, 0.1052, 0.6799], ["Ca", 0.8768, 0.437, 0.8801], ["O", 0.1599, 0.2002, 0.0396], ["O", 0.556, 0.132, 0.1642]]}, "structure_after_r2scan": {"lattice_angstrom": [[11.905, 0.138, 0.071], [0.138, 11.931, -0.045], [0.071, -0.045, 12.376]], "sites_fractional": [["O", 0.9789, 0.445, 0.0395], ["Ca", 0.8291, 0.34, 0.1053], ["Ca", 0.602, 0.6091, 0.7972], ["O", 0.0817, 0.9321, 0.63], ["Ta", 0.9974, 0.8324, 0.0197], ["O", 0.8319, 0.2605, 0.9357], ["Ta", 0.2757, 0.2767, 0.5641], ["Ca", 0.6087, 0.4324, 0.9807], ["O", 0.5771, 0.781, 0.4658], ["O", 0.3038, 0.3103, 0.4191], ["O", 0.0639, 0.062, 0.8241], ["O", 0.3419, 0.0038, 0.3442], ["O", 0.3587, 0.623, 0.3437], ["O", 0.9218, 0.9676, 0.0493], ["O", 0.9053, 0.7076, 0.9976], ["Ca", 0.9915, 0.7668, 0.549], ["Ta", 0.6646, 0.7856, 0.3306], ["O", 0.3823, 0.9654, 0.0391], ["O", 0.8625, 0.8931, 0.6386], ["Ca", 0.2687, 0.7108, 0.5065], ["Ca", 0.8836, 0.6803, 0.8167], ["Ca", 0.7976, 0.0337, 0.53], ["Ca", 0.9424, 0.8637, 0.2984], ["Ta", 0.7838, 0.488, 0.597], ["Ca", 0.9809, 0.4348, 0.3666], ["O", 0.2726, 0.378, 0.8862], ["Ca", 0.3447, 0.7944, 0.974], ["Ca", 0.6618, 0.1179, 0.3332], ["Ca", 0.5276, 0.5973, 0.4961], ["Ta", 0.296, 0.2824, 0.0076], ["O", 0.3444, 0.2494, 0.1839], ["O", 0.4649, 0.3086, 0.0238], ["O", 0.0144, 0.5432, 0.8149], ["O", 0.1039, 0.7902, 0.401], ["O", 0.736, 0.5548, 0.9201], ["Ca", 0.1331, 0.5084, 0.9419], ["O", 0.1023, 0.5265, 0.2613], ["O", 0.2875, 0.9017, 0.806], ["O", 0.4839, 0.481, 0.8463], ["Ca", 0.5573, 0.2904, 0.5341], ["O", 0.9746, 0.8503, 0.8363], ["Ca", 0.5357, 0.0795, 0.68], ["O", 0.5046, 0.7758, 0.8644], ["O", 0.3233, 0.893, 0.559], ["Ca", 0.4342, 0.3037, 0.7865], ["O", 0.4005, 0.6453, 0.6191], ["O", 0.3534, 0.1663, 0.9059], ["O", 0.6607, 0.5979, 0.6275], ["Ca", 0.449, 0.9571, 0.2029], ["Ca", 0.0826, 0.3452, 0.1513], ["Ca", 0.2403, 0.0268, 0.6791], ["Ca", 0.9769, 0.143, 0.9812], ["O", 0.6136, 0.6224, 0.3173], ["O", 0.1477, 0.845, 0.9799], ["O", 0.0312, 0.7731, 0.1599], ["Ca", 0.6738, 0.4443, 0.3047], ["O", 0.85, 0.4605, 0.2476], ["Ca", 0.0472, 0.5164, 0.6457], ["Ca", 0.5064, 0.092, 0.9866], ["O", 0.1771, 0.146, 0.5264], ["O", 0.3365, 0.6678, 0.1306], ["Ta", 0.6209, 0.8799, 0.8444], ["Ta", 0.4669, 0.629, 0.2153], ["O", 0.6539, 0.887, 0.9973], ["O", 0.2657, 0.6356, 0.881], ["Ca", 0.9417, 0.5924, 0.1531], ["Ca", 0.4765, 0.9485, 0.4633], ["O", 0.6483, 0.3461, 0.1404], ["O", 0.1498, 0.3541, 0.6232], ["O", 0.0666, 0.2666, 0.3222], ["O", 0.559, 0.2786, 0.3356], ["O", 0.5755, 0.8955, 0.6874], ["Ca", 0.1834, 0.6964, 0.2514], ["O", 0.1374, 0.6738, 0.6293], ["Ca", 0.0021, 0.2369, 0.5701], ["O", 0.4651, 0.4538, 0.2265], ["Ca", 0.329, 0.528, 0.7325], ["O", 0.523, 0.7778, 0.2175], ["O", 0.5449, 0.5891, 0.0784], ["Ca", 0.2319, 0.0233, 0.9422], ["O", 0.8367, 0.0352, 0.2808], ["O", 0.6173, 0.9389, 0.3086], ["O", 0.8861, 0.1757, 0.4369], ["Ta", 0.9599, 0.1415, 0.3014], ["O", 0.3877, 0.3807, 0.6176], ["Ca", 0.7447, 0.9632, 0.1347], ["O", 0.7894, 0.4017, 0.7192], ["O", 0.7984, 0.808, 0.4201], ["Ca", 0.3762, 0.5305, 0.9931], ["O", 0.3655, 0.1648, 0.6435], ["Ca", 0.7515, 0.2089, 0.7822], ["O", 0.9231, 0.4192, 0.5355], ["O", 0.9386, 0.2015, 0.1591], ["O", 0.243, 0.4215, 0.0865], ["O", 0.624, 0.0454, 0.8424], ["O", 0.7267, 0.7744, 0.799], ["Ca", 0.7157, 0.7774, 0.6007], ["Ca", 0.1868, 0.9569, 0.4456], ["Ca", 0.4114, 0.8092, 0.6991], ["Ca", 0.243, 0.1623, 0.3198], ["O", 0.6824, 0.4306, 0.4901], ["Ca", 0.1575, 0.7653, 0.7938], ["O", 0.6152, 0.0916, 0.5092], ["O", 0.7707, 0.7814, 0.2036], ["Ta", 0.9715, 0.9734, 0.7297], ["O", 0.5927, 0.249, 0.7068], ["O", 0.0692, 0.0295, 0.3123], ["Ta", 0.5073, 0.2843, 0.1897], ["Ca", 0.6958, 0.7024, 0.0436], ["Ca", 0.2858, 0.4416, 0.2822], ["O", 0.877, 0.6235, 0.6173], ["O", 0.8903, 0.1103, 0.6797], ["Ca", 0.8802, 0.4348, 0.8812], ["O", 0.1609, 0.2013, 0.034], ["O", 0.5622, 0.1277, 0.1641]]}, "run_times": ["r²SCAN and HSE06 on the channel's crystal in our DFT code (4 atoms): 11 s on 16 vCPUs (Intel Xeon).", "melt and quench of the insulator on the channel with PET-MAD, 10 runs (292 atoms): 1,267 to 3,493 s each on 16 vCPUs (AMD EPYC, Intel Xeon).", "r²SCAN relaxation of the stack in our DFT code, 10 runs (382 atoms): 546 to 2,180 s each on 16 vCPUs (Intel Xeon).", "melt, quench and vibrations of the glass with PET-MAD, on its energy's gradient, 6 runs (115 atoms): 4,521 to 5,007 s each on 4 vCPUs (AMD EPYC).", "r²SCAN relaxation of the glass in our DFT code, 6 runs (115 atoms): 109 to 456 s each on 16 vCPUs (AMD EPYC, Intel Xeon).", "levels of the glass in our DFT code, once with HSE06 and twice with dielectric-dependent PBE0, 6 runs (115 atoms): 312 to 505 s each on 16 vCPUs (AMD EPYC, Intel Xeon)."]}